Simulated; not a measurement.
{"formula": "Nb2C", "space_group": "Pbcn", "property": "plasma frequency and Fermi velocity", "method": {"name": "r²SCAN", "program": "The DFT code and BoltzTraP2 26.3.1", "known_error": "In our tests on 28 metals, its plasma frequencies missed the measured ones by 13% in the median and were mostly too high, most of all in the magnets Fe and FeSn, at 1.7 and 2.6 times the measured."}, "notes": ["BoltzTraP2 interpolated the bands from 540 irreducible k-points. The sums over the Fermi surface are at 300 K, without spin–orbit coupling. The plasma frequency is Drude's, unscreened. All electrons are taken to have one mean free path λ, which isn't calculated. Correlations that make electrons heavier are left out."], "caution": "The crystal's structure or ground state is in some doubt; see the notes after the results.", "values": {"plasma_frequency_eV": 2.65, "rms_fermi_velocity_1e5_m_per_s": 3.18, "resistivity_times_mean_free_path_1e-16_ohm_m2": 23.8, "lowest_plasma_frequency_eV": 2.39, "highest_plasma_frequency_eV": 2.84, "resistivity_times_mean_free_path_along_best_axis_1e-16_ohm_m2": 21.2, "resistivity_times_mean_free_path_along_worst_axis_1e-16_ohm_m2": 27.8}, "structure": {"cell": {"a": 4.961, "b": 6.255, "c": 5.429}, "sites": [["Nb", "8d", 0.2466, 0.1211, 0.0772], ["C", "4c", 0, 0.3778, 0.25]], "relaxed_in": "r²SCAN", "starting_structure": "a calculated one from the Alexandria database"}, "ground_state": {"method": "r²SCAN", "program": "dft", "energy_above_hull_meV_per_atom": 17, "magnetic_order": "none"}, "notes_on_the_results": {"notes": ["The plasma frequency is 2.84 eV along c, 2.69 along a and 2.39 along b, with a root mean square of 2.65. On their own k-mesh, these sums have 0.37 states per eV and atom at the Fermi level.", "The resistivity times λ is 21.2 × 10⁻¹⁶ Ω m² along c, 23.3 along a and 27.8 along b, with a harmonic mean of 23.8.", "The remaining notes are on the crystal's structure and ground state.", "The crystal lies 17 meV per atom above another structure of this formula, one from the Materials Project in space group Pnma."]}, "run_times": {"this_property": ["r²SCAN single point with band energies, 5 runs (12 atoms, 280 k-points): from 8 s (bands at 84 k-points) to 16 s (bands at 320 k-points) on 16 vCPUs (AMD EPYC), summing to 62 s.", "BoltzTraP2, band interpolation and Boltzmann transport, 3 runs (12 atoms): from 3 s (7 bands, 84 irreducible k-points) to 4 s (8 bands, 540 irreducible k-points) on 4 vCPUs (AMD EPYC), summing to 11 s.", "Together these used 17 vCPU-minutes."]}}